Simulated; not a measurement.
{"formula": "Ba4Ga4SnSe12", "space_group": "P-42_1c", "property": "relaxed structure and ground state", "method": {"name": "PBE+D3", "program": "dft", "in_general": "The crystal is relaxed with density functional theory in a plane-wave PAW code, using PBE+D3, with spin. That is PBE, a GGA functional, with the D3(BJ) correction for dispersion forces. DFT starts from a learned potential's guess (PET-MAD or PET-OMat) where that lies near the starting structure, and from the starting structure too where the guess goes far. A few collinear magnetic orders are tried wherever a moment survives, and the relaxation keeps the starting symmetry unless such an order lowers it. All this is at 0 K, for perfectly ordered crystals, without zero-point energy, spin–orbit coupling or a Hubbard U."}, "values": {"volume_Å3_per_atom": 28.6, "density_g_per_cm3": 5.24, "formation_energy_eV_per_atom": -1.198, "band_gap_eV": 1.41, "least_direct_gap_eV": 1.41, "magnetic_order": "none"}, "structure": {"cell": {"a": 13.651, "c": 6.446}, "sites": [["Ba", "8e", 0.0197, 0.3071, 0.452], ["Ga", "8e", 0.1434, 0.7566, 0.9466], ["Sn", "2a", 0, 0, 0], ["Se", "8e", 0.013, 0.6412, 0.9548], ["Se", "8e", 0.0918, 0.895, 0.7338], ["Se", "8e", 0.1944, 0.7963, 0.2973]], "relaxed_in": "PBE+D3", "starting_structure": "a measured one from the Crystallography Open Database", "before_relaxation": {"space_group": "P-42_1c", "cell": {"a": 13.607, "c": 6.509}, "sites": [["Ba", "8e", 0.0213, 0.3015, 0.4539], ["Ga", "8e", 0.1412, 0.7594, 0.9468], ["Sn", "2a", 0, 0, 0], ["Se", "8e", 0.0125, 0.6402, 0.9571], ["Se", "8e", 0.0877, 0.899, 0.7508], ["Se", "8e", 0.1962, 0.793, 0.2931]]}}, "measured": ["Measured at 153 K: a = 13.607 Å and c = 6.509 Å (Yin et al., Dalton Transactions, 2014; COD 7033349). The relaxed volume is 0.3% smaller. In the measured cell, the relaxed fractional coordinates put every atom within 0.14 Å of its measured place. One Sn atom's 4 nearest Se in the measured crystal lie at a mean of 2.44 Å, and in the relaxed one the same atoms lie at a mean of 2.56 Å. Either the calculation or the measurement may be at fault, since published coordinates are often much less sure than the cell."], "notes_on_the_results": {"notes": ["Relaxed Ba₄Ga₄SnSe₁₂: space group P-42_1c, 42 atoms in the primitive cell, 28.60 Å³ per atom, 5.24 g/cm³", "Neighbours: Ba has 9 Se (8 at 3.26 to 3.64 and 1 at 4.22 Å) and 3 Ga (1 at 3.83, 1 at 3.98 and 1 at 4.04 Å) [1 more Se at 4.85 Å]. Ga has 4 Se at 2.38 to 2.45 Å [GaSe₄ tetrahedron, angles 101 to 116°]. Sn has 4 Se at 2.56 Å [SnSe₄ tetrahedron, angles 96 to 117°]. Se1 has 1 Ga at 2.38 Å and 4 Ba at 3.26 to 3.35 Å. Se2 has 1 Ga at 2.44 Å, 1 Sn at 2.56 Å (Ga–Se–Sn 101°) and 2 Ba at 3.38 and 3.64 Å. Se3 has 2 Ga at 2.43 and 2.45 Å (106° apart) and 3 Ba (1 at 3.36, 1 at 3.40 and 1 at 4.22 Å). The shortest Ga–Sn distance is 3.87 Å and Ga–Ga 3.89 Å.", "Formation energy: −1.198 eV per atom, from bcc Ba (space group Im-3m), α-Ga (space group Cmce), white Sn (space group I4_1/amd; PBE+D3 puts this form 49 meV per atom lower than grey Sn) and trigonal Se (space group P3_121).", "Magnetism: no moments survive from a start with parallel spins.", "Band gap (PBE+D3): 1.41 eV, direct, at Γ."]}, "run_times": {"this_calculation": ["The learned potential PET-MAD, first guess at the structure, which DFT may not use (42 atoms): 18 s on 4 vCPUs (AMD EPYC).", "PBE+D3 single point, 2 runs (42 atoms): 75 s (32 k-points) and 98 s (8 k-points, spin-polarised) on 4 vCPUs (AMD EPYC).", "PBE+D3 relaxation (42 atoms, 8 k-points, 7 steps): 27 s on 16 vCPUs (AMD EPYC).", "PBE+D3 single point with band energies, 2 runs (42 atoms, 8 k-points): 25 s (bands at 14 k-points) and 87 s (bands at 46 k-points) on 16 vCPUs.", "s-dftd3, D3 dispersion energies at several volumes (42 atoms): 2 s on 4 vCPUs (Intel Xeon).", "Together these used 50 vCPU-minutes."]}}